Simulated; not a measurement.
{"title": "Infrared bands before and after a step. I* + H* → HI(g), at facing atoms of two dimer rows (Ge–I and Ge–H) on Ge(001)-2×1", "sort": "recombinative desorption", "process": "epitaxy on Ge from the vapour, or its doping, pretreatment or contamination", "equation": "I* + H* → HI(g)", "surface": "Ge(001)-2×1: rows of dimers, eight to a cell. It is clean but for the reacting site. The site is facing atoms of two dimer rows (Ge and Ge), of which the first bears I and the second H. In the equation, * marks a group on the surface.", "series": [{"series": "recombinative desorption, as the reaction changes (crystal: Ge; face: (001)-2×1; cover of the other sites: none; site: facing atoms of two dimer rows)", "what_changes": "the reaction", "here": "I* + H* → HI(g), at facing atoms of two dimer rows (Ge–I and Ge–H)"}, {"series": "recombinative desorption, as the crystal changes (reaction: I* + H* → HI(g); face: (001)-2×1; cover of the other sites: none; site: facing atoms of two dimer rows)", "what_changes": "the crystal", "here": "Ge, at facing atoms of two dimer rows (Ge–I and Ge–H)"}, {"series": "recombinative desorption, as the site changes (reaction: I* + H* → HI(g); crystal: Ge; face: (001)-2×1; cover of the other sites: none)", "what_changes": "the site", "here": "at facing atoms of two dimer rows (Ge–I and Ge–H)"}, {"series": "recombinative desorption, as the cover of the other sites changes (reaction: I* + H* → HI(g); crystal: Ge; face: (001)-2×1; at facing atoms of two dimer rows (Ge–I and Ge–H))", "what_changes": "the cover of the other sites", "here": "none"}, {"series": "recombinative desorption, as the site's atoms change (reaction: I* + H* → HI(g); crystal: Ge; face: (001)-2×1; cover of the other sites: none; site: facing atoms of two dimer rows)", "what_changes": "the site's atoms", "here": "at facing atoms of two dimer rows (Ge–I and Ge–H)"}], "method": {"structures": "The slab has 7 atomic layers, and was built at the bulk's r²SCAN+rVV10 lattice constants. Its lowest two layers are held, as is the underside's ending of H. The top's reconstruction and cover were chosen, and weren't tested against others. A learned potential (or in a few steps a rule) proposed the step's product, and r²SCAN+rVV10 in our DFT code relaxed it and the surface before the step. Lower forms may exist. The periodic cell is 16.00 by 16.00 Å at 90°, with about 10 Å of vacuum along z. For this record each method relaxed all but the 64 held atoms again, in that same cell, by our quasi-Newton optimiser on VASP's forces, to 0.015 eV/Å unless a doubt says otherwise.", "dft": "Plane-wave PAW DFT in VASP 6.6.1, with a cutoff of 520 eV, the single k-point (0.25, 0.25), Gaussian smearing of 0.02 eV, a dipole correction, and no spin unless a note says so. The slab's Ge has no semicore shells, but for some or all of the atoms that move. A value is r²SCAN+rVV10's unless it names another method.", "vibrations": "Each method's force constants are from central differences of its forces, at ±0.03 Å, or ±0.015 Å for an H on C, N, O, F or another H. Only the atoms whose positions are listed move: the added and the reacting groups, some other groups whose bond to H the step stretches, shortens or turns, and some of the atoms that hold them. The others are held in place, and atoms that a translation of the slab relates share their constants.", "bands": "A band gathers nearby modes with one assignment, and gives their summed intensity and their mean wavenumber, weighted by the intensities of r²SCAN+rVV10's modes. Another method's modes, and those with every moving H replaced by D, are matched by overlap, and left out where that is poor. Modes under 300 cm⁻¹ aren't given, nor the slab's own, nor most that are dark because like groups move out of phase. A band's coupling is the kinetic energy that the held neighbours would have as free masses, as a share of its own. It's stated from 4%, where the band is less sure, and the band is left out from 8%, or from 30% for a ligand's own motion. Some that are given still lie among the slab's own phonons, and would mix with them.", "assignments": "Our code makes the assignments, by each bond's share of the potential energy and the bends' kinetic energies. Shares are rough for bends, and for bonds in a ring or a bridge, so a name with a share under half is unsure too. “On” lists a group's bonded neighbours, and a dash says nothing of a bond's order. A force constant is the Cartesian one between the bond's two atoms, along the bond, and not a valence one.", "intensities": "An intensity is the usual double-harmonic one, per mole of cells, for only the named directions of the field. The normal one is from the slope of the whole cell's dipole, so it includes the slab's screening, and is that for a field in the vacuum. That slope is found from the forces in fields of ±0.1 V/Å. The in-plane one sums both directions, from PBEsol's Born charges by perturbation theory, with no dipole correction. These are rough on so few k-points, and what their sum misses zero by is taken off the slab's own heavy atoms. ", "anharmonicity": "“With anharmonicity” is an estimate for stretches of H, which takes each bond as a Morse oscillator whose exponent is from DFT's forces at ±0.06 Å, with one exponent for all of a carbon's H. It's rough for hydrogen-bonded groups."}, "known_errors": ["Against 31 measured bands of groups on semiconductors, r²SCAN+rVV10's wavenumbers (with anharmonicity for stretches of H, and otherwise harmonic) are a median 0.6% off, or 12 cm⁻¹, with 12 too high. 30 are within 6%, and the worst is 7% off. Of 23 differences of 20 cm⁻¹ or more between like bands, 23 have the right sign, and their median error is 30%. That passed our marks, which were a median of 2.5%, nine in ten within 6%, four signs in five, and differences to 50%.", "Intensities weren't checked on surfaces. In 21 measured bands of 8 small gases, r²SCAN+rVV10's are a median 18% off, and lie between 0.7 and 1.6 times the measured ones, which are themselves unsure by 10 to 20%.", "On 10 structures, letting one more shell of atoms move moved the bands above 1200 cm⁻¹ by a median of under 0.1% (at most 0.9%), and moved or split the lower ones by a median 0.7% (at most 7.4%). The former's intensities of over 10 km/mol changed by a median of under 1% (at most 87%).", "On 10 structures, a cutoff of 800 eV with finer grids (or on a metal a finer k-mesh and semicore shells) moved the bands above 1200 cm⁻¹ by a median 0.4% (at most 0.9%), and moved or split the lower ones by a median 0.2% (at most 2.1%). The former's intensities of over 10 km/mol changed by a median 3% (at most 25%).", "Wavenumbers are unscaled, and are for this one structure at rest, with its periodic images moving in phase. Overtones, Fermi resonances, line widths, temperature, other conformers and sites, and coupling to groups that are held are all left out."], "before_the_step": {"moving_atoms": "Ge₂HI", "modes_given": "3 of 12", "bands": [{"assignment": "Ge–H stretch of GeH on three Ge", "at": "Ge10", "modes": 1, "harmonic_per_cm": {"r²SCAN+rVV10": 2084, "rev-vdW-DF2": 1982, "PBEsol": 2011}, "with_anharmonicity_per_cm": 2003, "harmonic_with_D_per_cm": 1484, "normal_intensity_km_per_mol": {"r²SCAN+rVV10": 14, "rev-vdW-DF2": 14, "PBEsol": 12}, "in_plane_intensity_km_per_mol": {"PBEsol": 17}, "bond_Å": {"r²SCAN+rVV10": 1.536, "rev-vdW-DF2": 1.553, "PBEsol": 1.546}, "force_constant_eV_per_Å2": 15.5}, {"assignment": "bend of GeH on three Ge", "at": "Ge10", "modes": 2, "harmonic_per_cm": {"r²SCAN+rVV10": 545, "rev-vdW-DF2": 507, "PBEsol": 519}, "range_per_cm": [516, 549], "harmonic_with_D_per_cm": 388, "normal_intensity_km_per_mol": {"r²SCAN+rVV10": 0.1, "rev-vdW-DF2": 0.1, "PBEsol": 0.1}, "in_plane_intensity_km_per_mol": {"PBEsol": 1100}}], "agreement": "rev-vdW-DF2's wavenumbers lie a mean 5.9% below r²SCAN+rVV10's. PBEsol's wavenumbers lie a mean 4.1% below r²SCAN+rVV10's.", "positions_Å": "Ge10 3.25 8.00 14.07; Ge11 8.81 8.00 14.06; I145 7.50 8.00 16.29; H146 3.61 8.00 15.56"}, "difference_spectrum": {"about": "r²SCAN+rVV10's harmonic spectrum of the moving groups alone, after the step less before, for a field along the normal, with Gaussian lines 20 cm⁻¹ wide at half height. These are its largest peaks above 950 cm⁻¹ that come from the bands given, each as the km/mol of one line of the same height. A band that only shifts makes a loss beside a gain, though one of the two can be too low or too weak to be listed. Gases aren't included. Nor are any groups that were held, whose intensities can change by as much or more, as an adsorbate screens or turns them.", "peaks": [{"per_cm": 2084, "loss": 14, "mostly": "Ge–H stretch of GeH on three Ge"}]}, "notes": ["No bands were calculated after the step, where the reacting site has only bare atoms."], "run_times": ["r²SCAN+rVV10 relaxation in VASP, after a rough warm-up in PBEsol (146 atoms): 1,761 s on 32 vCPUs (AMD EPYC).", "r²SCAN+rVV10 force constants and dipole derivatives by finite differences in VASP, after a rough warm-up in PBEsol (146 atoms): 11,210 s on 32 vCPUs (AMD EPYC).", "r²SCAN+rVV10 forces in two fields along the normal in VASP, after a rough warm-up in PBEsol (146 atoms): 1,657 s on 32 vCPUs (AMD EPYC).", "rev-vdW-DF2 relaxation in VASP, after a rough warm-up in PBEsol (146 atoms): 2,336 s on 16 vCPUs (AMD EPYC).", "rev-vdW-DF2 force constants and dipole derivatives by finite differences in VASP, after a rough warm-up in PBEsol (146 atoms): 9,823 s on 16 vCPUs (AMD EPYC).", "rev-vdW-DF2 forces in two fields along the normal in VASP, after a rough warm-up in PBEsol (146 atoms): 1,447 s on 16 vCPUs (AMD EPYC).", "PBEsol relaxation in VASP, after a rough warm-up in PBEsol (146 atoms): 1,205 s on 16 vCPUs (Intel Xeon).", "PBEsol force constants and dipole derivatives by finite differences in VASP, after a rough warm-up in PBEsol (146 atoms): 6,192 s on 16 vCPUs (AMD EPYC).", "PBEsol Born charges by perturbation theory in VASP, after a rough warm-up in PBEsol (146 atoms): 3,684 s on 16 vCPUs (Intel Xeon).", "PBEsol forces in two fields along the normal in VASP, after a rough warm-up in PBEsol (146 atoms): 1,111 s on 16 vCPUs (AMD EPYC)."]}